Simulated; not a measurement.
{"formula": "Ca2[B3O4(OH)4]Cl", "space_group": "P2_1/c", "property": "orbital make-up of the electronic states", "method": {"name": "r²SCAN, with Löwdin's projections of the states", "program": "our DFT code", "known_error": "In our tests on 61 crystals, our DFT code and VASP agreed within 0.05 eV on a centre and 1 point on a share nine times in ten, but another choice of orbitals often changes a share by 10 to 60% of itself, and typically moves a centre by 0.1 eV, or by 0.3 for an early metal's d and 0.7 for a metal's p."}, "notes": ["Our DFT code projects the states on free atoms' orbitals, made orthogonal by Löwdin's method, and our own script averages over energy, so counts and shares are approximate.", "A shell's centre is the mean energy of the middle 80% of its filled states, over all its element's atoms, and its marks are the means around their 10% and 90% points. Its count includes its share of the bonds, so a formally empty shell has one too.", "What a shell has below the lowest energy that is counted, as in the 2s bands of N, O and F, is left out, so its count can be short.", "Energies are from the valence-band top, and states are counted down to −12 eV. A shell may have gaps between its marks, so its centre is a mean and needn't be a level. Weight in a distant band can pull a mark far out, and the centre too.", "The shares of the highest filled and the lowest empty state are means over any states that are degenerate with them. Those within 0.3 eV can differ, since a flatter band nearby can outweigh that state.", "The empty d shell of Ca is projected on for the shares, and not for the counts.", "The d shell of Ca is wide enough to take in part of the neighbours' states, so its weight in the filled states can be too high.", "The remaining notes are on the crystal's structure and ground state.", "The gap in r²SCAN is typically 20 to 30% too narrow, by our tests."], "caution": "Some of these results are doubtful; see the notes after them.", "structure": {"cell": {"a": 7.947, "b": 7.238, "c": 12.554, "beta": 93.71}, "sites": [["Ca", "4e", 0.0175, 0.1423, 0.2013], ["Ca", "4e", 0.408, 0.6586, 0.7381], ["H", "4e", 0.1562, 0.2088, 0.9065], ["H", "4e", 0.2693, 0.5433, 0.5311], ["H", "4e", 0.3261, 0.224, 0.116], ["H", "4e", 0.4507, 0.0703, 0.4184], ["B", "4e", 0.1005, 0.7272, 0.5859], ["B", "4e", 0.1701, 0.5872, 0.9285], ["B", "4e", 0.2964, 0.4989, 0.1098], ["O", "4e", 0.0559, 0.1704, 0.8652], ["O", "4e", 0.0719, 0.7207, 0.9749], ["O", "4e", 0.1617, 0.5744, 0.8213], ["O", "4e", 0.1775, 0.6255, 0.1527], ["O", "4e", 0.2109, 0.5588, 0.5964], ["O", "4e", 0.2762, 0.0226, 0.4935], ["O", "4e", 0.2824, 0.1839, 0.6627], ["O", "4e", 0.4719, 0.572, 0.1393], ["Cl", "4e", 0.3965, 0.5624, 0.3855]], "relaxed_in": "r²SCAN", "starting_structure": "a measured one from the Crystallography Open Database"}, "values": {"filled_shells": {"H 1s": {"electrons_per_atom": 0.3, "centre_eV": -6.19, "lower_mark_eV": -8.3, "upper_mark_eV": -3.6}, "B 2p": {"electrons_per_atom": 1.1, "centre_eV": -5.07, "lower_mark_eV": -7.1, "upper_mark_eV": -2.5}, "O 2p": {"electrons_per_atom": 5.0, "centre_eV": -2.92, "lower_mark_eV": -7.0, "upper_mark_eV": -0.5}, "Cl 3p": {"electrons_per_atom": 5.7, "centre_eV": -0.96, "lower_mark_eV": -2.1, "upper_mark_eV": -0.2}}, "shares_within_0.3_eV_of_the_valence_band_top_percent": {"O 2p": 68, "Cl 3p": 28, "Ca 3d": 2, "the rest": 1}, "shares_within_0.3_eV_of_the_conduction_band_bottom_percent": {"H 1s": 23, "O 2p": 5, "Ca 3d": 3, "B 2p": 2, "the rest": 66}, "shares_of_the_highest_filled_state_percent": {"Cl 3p": 56, "O 2p": 41, "Ca 3d": 2, "the rest": 1}, "shares_of_the_lowest_empty_state_percent": {"H 1s": 22, "O 2p": 4, "Ca 3d": 3, "B 2p": 1, "the rest": 71}}, "ground_state": {"method": "r²SCAN", "program": "our DFT code", "energy_above_hull_meV_per_atom": 0, "magnetic_order": "none"}, "notes_on_the_results": {"notes": ["The rest of the states lies in shells that aren't named, such as most elements' outer s, or in no orbital, as between the atoms. At the conduction-band bottom it is so large that the named shells are a poor description. Most metals' empty p shells aren't projected on, so their neighbours' counts and shares take in part of that weight."]}, "run_times": {"this_property": ["Our DFT code, r²SCAN single point with density of states, 2 runs (72 atoms, 48 k-points, 280-point k-mesh for the density of states): 5.6 to 5.7 min each on 16 vCPUs (AMD EPYC).", "Of these, the runs added for the analysis of the shells (methods run: r²SCAN) used 90 vCPU-minutes.", "Of these, the runs added for the analysis of the band edges (methods run: r²SCAN) used 91 vCPU-minutes.", "A calculation may also rest on runs that weren't added for it."]}}